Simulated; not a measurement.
{"formula": "RbPbAs", "space_group": "P6_3mc", "property": "refractive index and optical absorption", "method": {"name": "r²SCAN+rVV10 by independent particles, moved to HSE06's gap, without excitons, local fields, phonons or spin–orbit coupling", "program": "dft", "known_error": "In our test on PbTe, whose gap spin–orbit coupling nearly closes, this method falsely made it a solar cell of 28% efficiency."}, "notes": ["The onsets share the error of HSE06's gap. In our tests on 56 compounds of Tl, Pb or Bi, HSE06 without spin–orbit coupling missed the measured gap by 0.5 eV on average, and was usually too wide.", "Coordinates of k are in the reciprocal axes of the conventional cell.", "The remaining notes are on the crystal's structure and ground state.", "The ground state's two gaps alone don't show whether spin–orbit coupling has inverted the bands.", "Without spin–orbit coupling, the gap in r²SCAN+rVV10 of a compound of Pb, Bi or Po can be far wider than the real one, as it is in PbTe and Bi₂Te₃.", "With spin–orbit coupling a gap in r²SCAN+rVV10 is usually too narrow, unless the bands are inverted, so it needn't be nearer the real one than the gap without."], "caution": "Some of these results are doubtful; see the notes after them.", "values": {"refractive_index_at_long_wavelengths": 3.27, "electronic_permittivity": 10.7, "refractive_index_at_589_nm": 3.79, "refractive_index_at_589_nm_by_polarisation": {"across c": 4.15, "along c": 2.95}, "birefringence_at_long_wavelengths": 0.466, "birefringence_at_589_nm": 1.191, "abbe_number": null, "onset_of_direct_absorption_at_1_per_μm_eV": 0.86, "onset_above_band_gap_eV": 0.2, "onset_of_direct_absorption_at_10_per_μm_eV": 1.65, "direct_absorption_at_589_nm_per_μm": 25, "efficiency_of_an_ideal_solar_cell_0.5_μm_thick_by_direct_absorption_percent": 18.2}, "structure": {"cell": {"a": 4.307, "c": 12.937}, "sites": [["Rb", "2b", "1/3", "2/3", 0], ["Pb", "2a", 0, 0, 0.2221], ["As", "2b", "1/3", "2/3", 0.3256]], "relaxed_in": "r²SCAN+rVV10", "starting_structure": "a calculated one, made by putting other elements into a structure from the Materials Project or the Crystallography Open Database and relaxing it with the learned potential PET-OMat"}, "ground_state": {"method": "r²SCAN+rVV10", "program": "dft", "energy_above_hull_meV_per_atom": 0, "magnetic_order": "none"}, "notes_on_the_results": {"notes": ["Spin–orbit coupling takes much of HSE06's least direct gap, so this spectrum, which lacks it, may be far from the real one.", "Every transition is moved up by 0.11 eV, which makes the least direct gap 0.86 eV, as in HSE06. The band gap in HSE06 is 0.66 eV, and without phonons nothing is absorbed between the two.", "The transition across r²SCAN+rVV10's least direct gap, at a point near k = (0.03, 0.03, 0), is allowed: its Kane energy 2|p|²/m is 2.14 eV, as a mean over polarisations (1.8 across c and 2.9 along c).", "Up to 8 eV, the mean ε₂, smoothed by 0.1 eV, has peaks of 15 at 3.3 eV and 2.4 at 7.0 eV.", "Light of 589 nm lies above the direct gap, so the index there is the real part of a complex one, which we haven't tested and which can change fast with the wavelength. The mean index doesn't rise from 656 nm to 486, where it is 3.71 and 3.39, so it has no Abbe number.", "Sunlight (AM1.5G) offers 61.1 mA/cm² above the band gap of 0.66 eV, of which a film 500 nm thick on a mirror, with no reflection at its front, absorbs 51.5 by direct transitions. With only the radiative loss of a perfect absorber with that gap, a film's efficiency would be 18.2%.", "Spin–orbit coupling, which is left out, narrows the least direct gap by 0.38 eV, and may move the onsets by as much. A solar cell's efficiency could be far from this one.", "Spin–orbit coupling may invert these bands, which would make this spectrum's edge false."]}, "run_times": {"this_property": ["HSE06 single point with band energies (6 atoms, 147 k-points, bands at 4 k-points): 30 s on 16 vCPUs (Intel Xeon).", "r²SCAN+rVV10 single point with independent-particle optics (6 atoms, 192 k-points, 75 bands, k·p interpolation between the k-points): 37 s on 4 vCPUs (Intel Xeon).", "r²SCAN+rVV10 single point with independent-particle optics (6 atoms, 192 k-points, 1 k-point for the optics, 11 empty bands): 23 s on 4 vCPUs (Intel Xeon).", "Together these used 12 vCPU-minutes."]}}